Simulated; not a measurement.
{"formula": "K5CuTeS2", "space_group": "P4/mmm", "property": "refractive index and optical absorption", "method": {"name": "r²SCAN+rVV10 by independent particles, moved to HSE06's gap, without excitons, local fields, phonons or spin–orbit coupling", "program": "dft", "known_error": "In our tests on 54 crystals with direct gaps over 1.2 eV, it missed the refractive index measured below the gap by 3% on average, while Abbe numbers were about a quarter too high, and absorption near the edge was often only half the measured."}, "notes": ["If p, d or f levels of Te form a band edge, spin–orbit coupling mixes them, which can brighten a weak or forbidden transition, though not one that parity forbids, and can shrink the spread between polarisations.", "The onsets share the error of HSE06's gap. In our tests on 80 compounds of Cu or Ag, HSE06 missed the measured gap by 0.35 eV on average, and was usually too narrow.", "The remaining notes are on the crystal's structure and ground state.", "r²SCAN+rVV10 puts Cu's and Ag's filled d levels too high, so such a compound's gap is typically 0.6 to 1.1 eV too narrow, and can close."], "caution": "Some of these results are doubtful; see the notes after them.", "structure": {"cell": {"a": 5.939, "c": 10.17}, "sites": [["K", "1a", 0, 0, 0], ["K", "4i", 0, 0.5, 0.2366], ["Cu", "1b", 0, 0, 0.5], ["Te", "1c", 0.5, 0.5, 0], ["S", "2g", 0, 0, 0.2933]], "relaxed_in": "r²SCAN+rVV10", "starting_structure": "a calculated one from the Alexandria database"}, "values": {"refractive_index_at_long_wavelengths": 1.77, "electronic_permittivity": 3.15, "refractive_index_at_589_nm": 1.86, "refractive_index_at_589_nm_by_polarisation": {"across c": 1.83, "along c": 1.91}, "birefringence_at_long_wavelengths": 0.074, "birefringence_at_589_nm": 0.084, "abbe_number": null, "onset_of_direct_absorption_at_1_per_μm_eV": 3.32, "onset_above_band_gap_eV": 0.72, "onset_of_direct_absorption_at_10_per_μm_eV": 4.01, "direct_absorption_at_589_nm_per_μm": 0, "efficiency_of_an_ideal_solar_cell_0.5_μm_thick_by_direct_absorption_percent": 3.2}, "ground_state": {"method": "r²SCAN+rVV10", "program": "dft", "energy_above_hull_meV_per_atom": 85, "magnetic_order": "none"}, "notes_on_the_results": {"notes": ["Every transition is moved up by 0.89 eV, which makes the least direct gap 2.73 eV, as in HSE06. The band gap in HSE06 is 2.61 eV, and without phonons nothing is absorbed between the two.", "The transition across r²SCAN+rVV10's least direct gap, at Γ, is forbidden or nearly so: its Kane energy 2|p|²/m is under 0.01 eV. The first transition at that point whose mean Kane energy is 1 eV or more lies 0.62 eV higher.", "Direct absorption that is under 1 per μm, but can still matter in a thick piece, begins at the least direct gap of 2.73 eV.", "Some polarisation reaches 1 per μm at 3.20 eV, and at 3.48 eV all of them do, a spread of 0.28 eV. By axis, it is first reached at 3.20 eV across c and 3.48 eV along c.", "Up to 10 eV, the mean ε₂, smoothed by 0.1 eV, has peaks of 5.2 at 5.4 eV and 2.4 at 9.0 eV.", "The mean index rises by 0.0709 from 656 to 486 nm, for an Abbe number of 12.1, which doesn't count, since the crystal absorbs at or near those wavelengths.", "Sunlight (AM1.5G) offers 5.0 mA/cm² above the band gap of 2.61 eV, of which a film 500 nm thick on a mirror, with no reflection at its front, absorbs 1.5 by direct transitions. With only the radiative loss of a perfect absorber with that gap, a film's efficiency would be 3.2%.", "Spin–orbit coupling, which is left out, narrows the least direct gap by 0.07 eV, and may move the onsets by as much."]}, "run_times": {"this_property": ["HSE06 single point (9 atoms, 32 k-points): 12 s on 16 vCPUs (Intel Xeon).", "r²SCAN+rVV10 single point with independent-particle optics (9 atoms, 75 k-points, 107 bands, k·p interpolation between the k-points): 87 s on 4 vCPUs (Intel Xeon).", "r²SCAN+rVV10 single point with independent-particle optics (9 atoms, 75 k-points, 1 k-point for the optics, 20 empty bands): 52 s on 4 vCPUs (Intel Xeon).", "Together these used 12 vCPU-minutes."]}}